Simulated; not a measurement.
{"material": "amorphous Ga₀.₇Ba₀.₃O₁.₃₅ on Si", "family": "amorphous insulators on silicon, germanium and other cubic channels", "design": {"channel": "Si", "host": "Ga", "guest": "Ba", "share": 0.3, "nitrogen": 0}, "what": "one periodic stack of amorphous Ga₀.₇Ba₀.₃O₁.₃₅ and Si(001), with two interfaces", "formula": "Ba16Ga38O89Si88", "method": "A stack is periodic, with two abrupt interfaces on Si(001), and has no native oxide, interlayer, hydrogen or fixed charge. The insulator has just enough extra anions to take the electrons of the faces' cut bonds. The insulator was melted and quenched between the faces by the learned potential PET-MAD, with every mass set to 25 u, under restraints that keep the channel whole, its back bonds free of anions, the anions apart and the film unpolarised. Then r²SCAN relaxed it for up to about eight steps at one k-point, with the channel's inner planes held, and lined up the two sides by the potentials at their atoms. The insulator's edges are medians over 6 cells of the glass alone, which PET-MAD quenched and r²SCAN relaxed. They are from PBE0 with 1/ε∞ of exact exchange, in one snapshot of PET-MAD's zero-point and 300 K vibrations. The channel's edges are HSE06's at r²SCAN's lattice, with the valence edge raised as spin–orbit coupling raises r²SCAN's. The code is our DFT code, but for the channel's lattice and spin–orbit shift and the glass's ε∞, which are VASP's.", "check_against_measurements": {"summary": "This method failed its check, against internal photoemission from one group on 12 channels and photoemission from seven groups on silicon. Between channels, a change in the insulator's conduction edge over the channel's valence edge was 0.68 eV off (root mean square), where 0.5 was allowed and predicting no change gives 0.70. A change of insulator was 0.69 eV off for electrons, against 0.64, and 0.87 for holes, against 0.92. Without silica, both were about twice as far off as predicting no change. Against internal photoemission, the conduction edges of insulators other than silica lay 0.5 eV too low on silicon, on average, and 0.5 eV too high on germanium. Barriers for holes were 0.7 eV too high on average, and Al₂O₃'s and HfO₂'s on silicon 0.9 to 2.3 eV too high. Nine of the alloy channels weren't compared, SiGe among them. The channel's gap, which the barrier for electrons subtracts, is unchecked, as are the density, the permittivity and the bonds.", "properties": {}}, "caveats": ["The potential feels no long-range field, and it sets where the ions near the interface end up, and so the interface's dipole. Melting eight pairs again in r²SCAN moved their mean barriers by up to 0.7 eV, and the standard errors leave that out.", "A stack has a gap if r²SCAN gives it over 0.3 eV at its one k-point. The others are averaged in, and the mean is unsound if they are the majority.", "By our own rule, a cell is partly crystallised if its cations' strongest Bragg peak is over half a perfect crystal's. Glassy ones have 0.15 to 0.4 of it, and some lie between.", "The hybrid's gaps of these glasses can miss those of real films by about 2 eV either way. Silica's is 9.9 eV against a measured 8.9 (Afanas'ev and Stesmans, 2000)."], "this_stack": {"electron_barrier_ev": 0.057, "hole_barrier_ev": 3.891, "r2scan_gap_at_one_k_point_ev": 0.044}, "mean_of_all_stacks": {"electron_barrier_ev": 0.167, "hole_barrier_ev": 3.78, "percent_with_a_gap": 60.0}, "partly_crystallised": false, "strongest_bragg_peak_of_the_cations": 0.171, "mean_atom_of_the_channel_faces": {"bonds_to_insulator_anions": 2.188, "bonds_to_insulator_cations": 0.0, "bonds_along_the_face": 0.0, "share_with_under_four_bonds": 0.0}, "largest_force_left_ev_angstrom": 0.157, "quench_ps": 13.8, "structure_from_learned_potential": {"lattice_angstrom": [[10.88, 0.0, 0.0], [0.0, 10.88, 0.0], [0.0, 0.0, 33.864]], "sites_fractional": [["Si", 0.9859, 0.056, 0.4092], ["Si", 0.2201, 0.2277, 0.4041], ["Si", 0.9935, 0.4853, 0.4223], ["Si", 0.2863, 0.7688, 0.4036], ["Si", 0.4936, 0.975, 0.4031], ["Si", 0.777, 0.2962, 0.3988], ["Si", 0.535, 0.514, 0.404], ["Si", 0.7306, 0.7272, 0.3987], ["Si", 0.1162, 0.3854, 0.3674], ["Si", 0.3717, 0.1209, 0.3657], ["Si", 0.13, 0.8588, 0.3638], ["Si", 0.3826, 0.6191, 0.365], ["Si", 0.6292, 0.3836, 0.359], ["Si", 0.8771, 0.1454, 0.3592], ["Si", 0.6268, 0.8729, 0.3597], ["Si", 0.8767, 0.6135, 0.3618], ["Si", 0.0079, 0.2617, 0.3208], ["Si", 0.2478, 0.9993, 0.3232], ["Si", 0.9975, 0.7439, 0.3223], ["Si", 0.2488, 0.4998, 0.3246], ["Si", 0.4971, 0.2478, 0.3235], ["Si", 0.7529, 0.0042, 0.3219], ["Si", 0.4992, 0.7473, 0.3212], ["Si", 0.7526, 0.5042, 0.3191], ["Si", 0.125, 0.125, 0.2811], ["Si", 0.375, 0.375, 0.2811], ["Si", 0.125, 0.625, 0.2811], ["Si", 0.375, 0.875, 0.2811], ["Si", 0.625, 0.125, 0.2811], ["Si", 0.875, 0.375, 0.2811], ["Si", 0.625, 0.625, 0.2811], ["Si", 0.875, 0.875, 0.2811], ["Si", 0.0, 0.0, 0.241], ["Si", 0.25, 0.25, 0.241], ["Si", 0.0, 0.5, 0.241], ["Si", 0.25, 0.75, 0.241], ["Si", 0.5, 0.0, 0.241], ["Si", 0.75, 0.25, 0.241], ["Si", 0.5, 0.5, 0.241], ["Si", 0.75, 0.75, 0.241], ["Si", 0.125, 0.375, 0.2008], ["Si", 0.375, 0.125, 0.2008], ["Si", 0.125, 0.875, 0.2008], ["Si", 0.375, 0.625, 0.2008], ["Si", 0.625, 0.375, 0.2008], ["Si", 0.875, 0.125, 0.2008], ["Si", 0.625, 0.875, 0.2008], ["Si", 0.875, 0.625, 0.2008], ["Si", 0.0, 0.25, 0.1606], ["Si", 0.25, 0.0, 0.1606], ["Si", 0.0, 0.75, 0.1606], ["Si", 0.25, 0.5, 0.1606], ["Si", 0.5, 0.25, 0.1606], ["Si", 0.75, 0.0, 0.1606], ["Si", 0.5, 0.75, 0.1606], ["Si", 0.75, 0.5, 0.1606], ["Si", 0.125, 0.125, 0.1205], ["Si", 0.375, 0.375, 0.1205], ["Si", 0.125, 0.625, 0.1205], ["Si", 0.375, 0.875, 0.1205], ["Si", 0.625, 0.125, 0.1205], ["Si", 0.875, 0.375, 0.1205], ["Si", 0.625, 0.625, 0.1205], ["Si", 0.875, 0.875, 0.1205], ["Si", 0.9994, 0.0032, 0.0806], ["Si", 0.2438, 0.2514, 0.0819], ["Si", 0.0017, 0.5031, 0.0787], ["Si", 0.2472, 0.7487, 0.0789], ["Si", 0.5047, 0.997, 0.0813], ["Si", 0.7527, 0.2449, 0.0816], ["Si", 0.4975, 0.5008, 0.0784], ["Si", 0.7487, 0.7498, 0.0793], ["Si", 0.1186, 0.3657, 0.0387], ["Si", 0.3706, 0.1215, 0.0463], ["Si", 0.1207, 0.8781, 0.0404], ["Si", 0.377, 0.636, 0.036], ["Si", 0.629, 0.3668, 0.0426], ["Si", 0.872, 0.1216, 0.0395], ["Si", 0.6219, 0.8728, 0.0383], ["Si", 0.8738, 0.6272, 0.0382], ["Si", 0.9655, 0.2706, 0.9993], ["Si", 0.2669, 0.9879, 0.0044], ["Si", 0.981, 0.7765, 0.9993], ["Si", 0.2566, 0.4186, 0.9893], ["Si", 0.4801, 0.2566, 0.0077], ["Si", 0.7634, 0.983, 0.9995], ["Si", 0.4775, 0.7813, 0.9951], ["Si", 0.7579, 0.4808, 0.0024], ["O", 0.9528, 0.4821, 0.7788], ["Ga", 0.9657, 0.1456, 0.8339], ["Ga", 0.8014, 0.5919, 0.5583], ["O", 0.1483, 0.3904, 0.5414], ["O", 0.3239, 0.283, 0.6004], ["Ga", 0.7033, 0.0273, 0.8489], ["Ba", 0.8552, 0.9519, 0.7522], ["Ba", 0.4732, 0.235, 0.8307], ["O", 0.3373, 0.1497, 0.8909], ["O", 0.4052, 0.2756, 0.5171], ["O", 0.6301, 0.293, 0.9067], ["O", 0.6308, 0.5499, 0.7743], ["O", 0.4204, 0.6362, 0.6804], ["Ga", 0.4051, 0.0176, 0.6429], ["O", 0.2407, 0.3372, 0.9485], ["Ga", 0.1711, 0.6276, 0.937], ["O", 0.0859, 0.7317, 0.7972], ["Ba", 0.3776, 0.9916, 0.7564], ["Ga", 0.6048, 0.5155, 0.8263], ["O", 0.4918, 0.2285, 0.7513], ["O", 0.2325, 0.5746, 0.7473], ["O", 0.006, 0.2274, 0.9551], ["Ba", 0.4733, 0.6837, 0.4858], ["O", 0.8619, 0.656, 0.8412], ["Ga", 0.3772, 0.3755, 0.4735], ["Ga", 0.4887, 0.2855, 0.6084], ["O", 0.8879, 0.3925, 0.8924], ["O", 0.3023, 0.8803, 0.5172], ["O", 0.7372, 0.9775, 0.6214], ["Ga", 0.3078, 0.1841, 0.9414], ["O", 0.6159, 0.6488, 0.8612], ["O", 0.8627, 0.3997, 0.4235], ["Ga", 0.615, 0.7108, 0.7585], ["O", 0.2683, 0.5687, 0.9829], ["O", 0.7977, 0.4852, 0.6906], ["Ga", 0.7634, 0.304, 0.8749], ["O", 0.0713, 0.2106, 0.8747], ["O", 0.7756, 0.8909, 0.8696], ["O", 0.891, 0.045, 0.4461], ["Ga", 0.6058, 0.5522, 0.6007], ["O", 0.5174, 0.7436, 0.9519], ["Ba", 0.0586, 0.1593, 0.6336], ["Ga", 0.0333, 0.7421, 0.5622], ["Ga", 0.678, 0.0902, 0.6572], ["O", 0.2203, 0.0579, 0.9644], ["O", 0.4761, 0.1853, 0.9627], ["O", 0.7532, 0.3011, 0.7409], ["O", 0.0507, 0.3768, 0.6195], ["O", 0.0475, 0.7376, 0.9572], ["O", 0.7174, 0.0548, 0.9598], ["O", 0.2489, 0.1613, 0.8071], ["Ga", 0.7644, 0.3096, 0.6001], ["O", 0.0672, 0.4296, 0.4605], ["O", 0.9912, 0.6313, 0.4348], ["O", 0.3933, 0.8693, 0.4178], ["O", 0.4771, 0.902, 0.6754], ["O", 0.7156, 0.3761, 0.8267], ["O", 0.6934, 0.5339, 0.9641], ["O", 0.0279, 0.8625, 0.4841], ["Ga", 0.1859, 0.8887, 0.673], ["O", 0.8887, 0.2597, 0.567], ["Ga", 0.2357, 0.9646, 0.5605], ["O", 0.5714, 0.0494, 0.8829], ["O", 0.4504, 0.7483, 0.7605], ["Ba", 0.9677, 0.0026, 0.9203], ["O", 0.3994, 0.3837, 0.0004], ["O", 0.7866, 0.7998, 0.4376], ["O", 0.3137, 0.5166, 0.4942], ["O", 0.1515, 0.9632, 0.875], ["Ga", 0.2661, 0.2665, 0.5489], ["O", 0.9991, 0.9922, 0.8129], ["O", 0.693, 0.061, 0.7102], ["O", 0.2946, 0.2739, 0.442], ["O", 0.5671, 0.0054, 0.4448], ["O", 0.2961, 0.8753, 0.8173], ["Ga", 0.9992, 0.3938, 0.5693], ["Ga", 0.1452, 0.509, 0.5003], ["Ga", 0.131, 0.8889, 0.8237], ["Ga", 0.2094, 0.1169, 0.8569], ["O", 0.9423, 0.2394, 0.7921], ["O", 0.0712, 0.4997, 0.9254], ["Ga", 0.8326, 0.366, 0.7856], ["Ga", 0.6449, 0.1669, 0.75], ["O", 0.6195, 0.2652, 0.5752], ["Ga", 0.9369, 0.6401, 0.7953], ["O", 0.6717, 0.7115, 0.7065], ["O", 0.6239, 0.6329, 0.4185], ["O", 0.0814, 0.9009, 0.5721], ["O", 0.6714, 0.0835, 0.7983], ["O", 0.3679, 0.8862, 0.9886], ["Ba", 0.9512, 0.0569, 0.5234], ["O", 0.8728, 0.7642, 0.6576], ["O", 0.8665, 0.381, 0.9915], ["O", 0.8535, 0.751, 0.5711], ["O", 0.1247, 0.6665, 0.5225], ["O", 0.9156, 0.7146, 0.7444], ["O", 0.7019, 0.2295, 0.4346], ["O", 0.2588, 0.039, 0.6726], ["Ba", 0.3079, 0.6364, 0.823], ["O", 0.6976, 0.8153, 0.7907], ["O", 0.1122, 0.1288, 0.4208], ["O", 0.2168, 0.814, 0.7229], ["Ba", 0.2399, 0.5001, 0.6292], ["Ga", 0.0419, 0.7382, 0.6487], ["O", 0.4574, 0.4593, 0.8436], ["Ba", 0.5071, 0.0619, 0.5273], ["O", 0.2789, 0.6741, 0.9006], ["Ba", 0.7215, 0.3505, 0.501], ["O", 0.5116, 0.4524, 0.4485], ["O", 0.8237, 0.143, 0.8665], ["Ga", 0.0979, 0.6864, 0.7379], ["O", 0.3735, 0.9804, 0.5917], ["Ba", 0.3842, 0.8869, 0.8985], ["Ga", 0.7281, 0.7589, 0.8406], ["O", 0.7715, 0.2411, 0.651], ["Ga", 0.8573, 0.3286, 0.6936], ["O", 0.9191, 0.5027, 0.535], ["Ba", 0.8576, 0.6121, 0.9152], ["O", 0.1784, 0.1227, 0.55], ["Ga", 0.1807, 0.7976, 0.4907], ["O", 0.0472, 0.6219, 0.6891], ["O", 0.7656, 0.4838, 0.6027], ["O", 0.6328, 0.5879, 0.5466], ["Ga", 0.7221, 0.0719, 0.4538], ["O", 0.0269, 0.9078, 0.4011], ["Ga", 0.9529, 0.7921, 0.4419], ["Ga", 0.3416, 0.6864, 0.7249], ["O", 0.722, 0.1026, 0.5064], ["Ga", 0.0336, 0.3393, 0.9132], ["Ga", 0.6083, 0.1394, 0.9274], ["Ba", 0.1374, 0.3253, 0.7568], ["O", 0.6262, 0.7122, 0.6228], ["Ga", 0.8474, 0.642, 0.6976], ["Ga", 0.769, 0.8149, 0.6169], ["O", 0.0782, 0.6514, 0.6047], ["O", 0.5053, 0.4485, 0.6275], ["O", 0.8725, 0.8799, 0.9849], ["O", 0.0019, 0.2549, 0.7009], ["Ga", 0.5449, 0.7513, 0.67], ["Ba", 0.5633, 0.4323, 0.7084], ["O", 0.5172, 0.1514, 0.645], ["O", 0.2428, 0.721, 0.447], ["Ba", 0.4921, 0.5236, 0.9223]]}, "structure_after_r2scan": {"lattice_angstrom": [[10.88, 0.0, 0.0], [0.0, 10.88, 0.0], [0.0, 0.0, 33.864]], "sites_fractional": [["Si", 0.9866, 0.0556, 0.4068], ["Si", 0.2241, 0.2246, 0.4021], ["Si", 0.992, 0.4877, 0.4174], ["Si", 0.2865, 0.7681, 0.402], ["Si", 0.4948, 0.9738, 0.4009], ["Si", 0.7763, 0.2943, 0.3974], ["Si", 0.5363, 0.5143, 0.4025], ["Si", 0.7325, 0.7267, 0.3971], ["Si", 0.1213, 0.3828, 0.3675], ["Si", 0.3742, 0.1194, 0.3644], ["Si", 0.1292, 0.8557, 0.3623], ["Si", 0.383, 0.618, 0.3639], ["Si", 0.6287, 0.382, 0.3579], ["Si", 0.8764, 0.1454, 0.3574], ["Si", 0.6285, 0.8718, 0.3588], ["Si", 0.8799, 0.609, 0.3624], ["Si", 0.01, 0.2629, 0.3204], ["Si", 0.2472, 0.9976, 0.3228], ["Si", 0.9952, 0.7418, 0.3216], ["Si", 0.249, 0.4983, 0.3237], ["Si", 0.4968, 0.2473, 0.3226], ["Si", 0.7529, 0.004, 0.3212], ["Si", 0.4993, 0.7472, 0.3206], ["Si", 0.7529, 0.5052, 0.3188], ["Si", 0.125, 0.125, 0.2811], ["Si", 0.375, 0.375, 0.2811], ["Si", 0.125, 0.625, 0.2811], ["Si", 0.375, 0.875, 0.2811], ["Si", 0.625, 0.125, 0.2811], ["Si", 0.875, 0.375, 0.2811], ["Si", 0.625, 0.625, 0.2811], ["Si", 0.875, 0.875, 0.2811], ["Si", 0.0, 0.0, 0.241], ["Si", 0.25, 0.25, 0.241], ["Si", 0.0, 0.5, 0.241], ["Si", 0.25, 0.75, 0.241], ["Si", 0.5, 0.0, 0.241], ["Si", 0.75, 0.25, 0.241], ["Si", 0.5, 0.5, 0.241], ["Si", 0.75, 0.75, 0.241], ["Si", 0.125, 0.375, 0.2008], ["Si", 0.375, 0.125, 0.2008], ["Si", 0.125, 0.875, 0.2008], ["Si", 0.375, 0.625, 0.2008], ["Si", 0.625, 0.375, 0.2008], ["Si", 0.875, 0.125, 0.2008], ["Si", 0.625, 0.875, 0.2008], ["Si", 0.875, 0.625, 0.2008], ["Si", 0.0, 0.25, 0.1606], ["Si", 0.25, 0.0, 0.1606], ["Si", 0.0, 0.75, 0.1606], ["Si", 0.25, 0.5, 0.1606], ["Si", 0.5, 0.25, 0.1606], ["Si", 0.75, 0.0, 0.1606], ["Si", 0.5, 0.75, 0.1606], ["Si", 0.75, 0.5, 0.1606], ["Si", 0.125, 0.125, 0.1205], ["Si", 0.375, 0.375, 0.1205], ["Si", 0.125, 0.625, 0.1205], ["Si", 0.375, 0.875, 0.1205], ["Si", 0.625, 0.125, 0.1205], ["Si", 0.875, 0.375, 0.1205], ["Si", 0.625, 0.625, 0.1205], ["Si", 0.875, 0.875, 0.1205], ["Si", 0.0006, 0.0014, 0.0802], ["Si", 0.2442, 0.2518, 0.0811], ["Si", 0.0027, 0.5024, 0.0781], ["Si", 0.2514, 0.7475, 0.0804], ["Si", 0.5051, 0.9961, 0.081], ["Si", 0.7532, 0.2441, 0.0811], ["Si", 0.5004, 0.5001, 0.0801], ["Si", 0.7491, 0.7494, 0.079], ["Si", 0.1217, 0.3683, 0.0371], ["Si", 0.3692, 0.1195, 0.0455], ["Si", 0.1214, 0.8722, 0.0406], ["Si", 0.3803, 0.6298, 0.0418], ["Si", 0.6274, 0.3659, 0.0422], ["Si", 0.8737, 0.1203, 0.0389], ["Si", 0.6211, 0.8704, 0.0376], ["Si", 0.8721, 0.6241, 0.0376], ["Si", 0.9673, 0.2694, 0.9986], ["Si", 0.2671, 0.9813, 0.0042], ["Si", 0.9815, 0.7711, 0.9987], ["Si", 0.2558, 0.4179, 0.9854], ["Si", 0.4794, 0.254, 0.0064], ["Si", 0.765, 0.9795, 0.9998], ["Si", 0.4736, 0.7696, 0.9978], ["Si", 0.7577, 0.4761, 0.0011], ["O", 0.9572, 0.4745, 0.7775], ["Ga", 0.9709, 0.1368, 0.834], ["Ga", 0.8047, 0.5829, 0.559], ["O", 0.1463, 0.3783, 0.5371], ["O", 0.3269, 0.2768, 0.599], ["Ga", 0.7093, 0.0182, 0.8496], ["Ba", 0.8606, 0.941, 0.7522], ["Ba", 0.479, 0.2257, 0.832], ["O", 0.3409, 0.1424, 0.891], ["O", 0.4083, 0.2744, 0.5154], ["O", 0.6298, 0.2826, 0.9048], ["O", 0.6304, 0.5397, 0.7737], ["O", 0.4256, 0.6264, 0.6812], ["Ga", 0.4096, 0.0091, 0.642], ["O", 0.231, 0.3253, 0.9464], ["Ga", 0.1677, 0.6268, 0.932], ["O", 0.0886, 0.7241, 0.7974], ["Ba", 0.3839, 0.986, 0.7567], ["Ga", 0.6069, 0.5061, 0.8264], ["O", 0.4994, 0.2202, 0.7506], ["O", 0.2391, 0.5663, 0.7476], ["O", 0.0043, 0.2231, 0.9541], ["Ba", 0.4718, 0.6788, 0.486], ["O", 0.8578, 0.6395, 0.8398], ["Ga", 0.3762, 0.3739, 0.4718], ["Ga", 0.4916, 0.2777, 0.608], ["O", 0.8916, 0.3833, 0.8914], ["O", 0.305, 0.8692, 0.5164], ["O", 0.7458, 0.9689, 0.6227], ["Ga", 0.3087, 0.1777, 0.9417], ["O", 0.612, 0.6442, 0.8591], ["O", 0.8623, 0.3963, 0.4214], ["Ga", 0.6211, 0.701, 0.7584], ["O", 0.2659, 0.5567, 0.9697], ["O", 0.8038, 0.4758, 0.6901], ["Ga", 0.7674, 0.2949, 0.8754], ["O", 0.0769, 0.2065, 0.8731], ["O", 0.7856, 0.8811, 0.8678], ["O", 0.8923, 0.0454, 0.444], ["Ga", 0.6078, 0.5434, 0.6006], ["O", 0.5123, 0.7336, 0.9538], ["Ba", 0.0635, 0.1506, 0.6322], ["Ga", 0.0397, 0.7347, 0.5628], ["Ga", 0.6828, 0.0825, 0.6574], ["O", 0.223, 0.0463, 0.9624], ["O", 0.4778, 0.176, 0.9621], ["O", 0.7606, 0.2924, 0.7409], ["O", 0.055, 0.3686, 0.6169], ["O", 0.0438, 0.7335, 0.9556], ["O", 0.7233, 0.0478, 0.9584], ["O", 0.2553, 0.1566, 0.8072], ["Ga", 0.7676, 0.3, 0.5998], ["O", 0.0638, 0.4256, 0.4567], ["O", 0.0016, 0.631, 0.4356], ["O", 0.3923, 0.8706, 0.415], ["O", 0.4763, 0.8901, 0.6742], ["O", 0.7185, 0.3677, 0.8265], ["O", 0.6945, 0.5244, 0.9616], ["O", 0.0344, 0.8655, 0.4802], ["Ga", 0.1994, 0.8766, 0.6724], ["O", 0.8903, 0.2511, 0.5657], ["Ga", 0.2408, 0.9569, 0.5593], ["O", 0.5765, 0.0392, 0.8828], ["O", 0.4588, 0.7453, 0.7594], ["Ba", 0.9756, 0.9992, 0.9234], ["O", 0.4001, 0.3777, 0.994], ["O", 0.7898, 0.7998, 0.4358], ["O", 0.3091, 0.5136, 0.492], ["O", 0.1514, 0.9582, 0.8738], ["Ga", 0.2694, 0.263, 0.5474], ["O", 0.0078, 0.9886, 0.8096], ["O", 0.6972, 0.0532, 0.7103], ["O", 0.2972, 0.2675, 0.4409], ["O", 0.5687, 0.0038, 0.4426], ["O", 0.2979, 0.8726, 0.8147], ["Ga", 0.0025, 0.3838, 0.567], ["Ga", 0.1396, 0.5031, 0.4969], ["Ga", 0.1346, 0.8822, 0.8236], ["Ga", 0.2142, 0.1106, 0.8569], ["O", 0.9455, 0.2319, 0.7923], ["O", 0.0736, 0.4991, 0.916], ["Ga", 0.8374, 0.3591, 0.7863], ["Ga", 0.6525, 0.158, 0.751], ["O", 0.6223, 0.258, 0.5746], ["Ga", 0.9417, 0.6314, 0.7956], ["O", 0.6781, 0.7019, 0.7062], ["O", 0.6258, 0.6322, 0.417], ["O", 0.0854, 0.8956, 0.5703], ["O", 0.6764, 0.0709, 0.7983], ["O", 0.3679, 0.8794, 0.9889], ["Ba", 0.9573, 0.0539, 0.521], ["O", 0.8796, 0.7514, 0.6574], ["O", 0.8689, 0.3798, 0.9891], ["O", 0.8606, 0.7406, 0.5717], ["O", 0.1191, 0.661, 0.5205], ["O", 0.9233, 0.7036, 0.7435], ["O", 0.7015, 0.2271, 0.4333], ["O", 0.2615, 0.0317, 0.6708], ["Ba", 0.3173, 0.6346, 0.8238], ["O", 0.7068, 0.8043, 0.7896], ["O", 0.115, 0.1253, 0.4174], ["O", 0.2222, 0.8046, 0.7229], ["Ba", 0.2397, 0.4885, 0.6344], ["Ga", 0.0493, 0.7304, 0.6499], ["O", 0.4586, 0.4498, 0.8423], ["Ba", 0.5082, 0.0594, 0.5251], ["O", 0.27, 0.6855, 0.8953], ["Ba", 0.7232, 0.347, 0.4999], ["O", 0.51, 0.4531, 0.4468], ["O", 0.8289, 0.1341, 0.8659], ["Ga", 0.1041, 0.6751, 0.7382], ["O", 0.3781, 0.9722, 0.5906], ["Ba", 0.3855, 0.8833, 0.9041], ["Ga", 0.7303, 0.7499, 0.8403], ["O", 0.7764, 0.2334, 0.6509], ["Ga", 0.864, 0.3196, 0.6941], ["O", 0.9191, 0.4934, 0.534], ["Ba", 0.8593, 0.6045, 0.9151], ["O", 0.187, 0.1154, 0.5478], ["Ga", 0.1807, 0.791, 0.4893], ["O", 0.0594, 0.6104, 0.6886], ["O", 0.7674, 0.4741, 0.6025], ["O", 0.6359, 0.5794, 0.5462], ["Ga", 0.7236, 0.0692, 0.452], ["O", 0.025, 0.9073, 0.398], ["Ga", 0.956, 0.7893, 0.4398], ["Ga", 0.3482, 0.6786, 0.7258], ["O", 0.7239, 0.0974, 0.5048], ["Ga", 0.0402, 0.3346, 0.9125], ["Ga", 0.6108, 0.1312, 0.9275], ["Ba", 0.1414, 0.3162, 0.7594], ["O", 0.6299, 0.7042, 0.6224], ["Ga", 0.8508, 0.6323, 0.6978], ["Ga", 0.7743, 0.8057, 0.6175], ["O", 0.0936, 0.6492, 0.6053], ["O", 0.5075, 0.4393, 0.6275], ["O", 0.8734, 0.8756, 0.9847], ["O", 0.0111, 0.2491, 0.6993], ["Ga", 0.5498, 0.7414, 0.6702], ["Ba", 0.5696, 0.4214, 0.7086], ["O", 0.5216, 0.1423, 0.6441], ["O", 0.2496, 0.7188, 0.4459], ["Ba", 0.4889, 0.5195, 0.924]]}, "definitions": "The barrier for holes is the channel's valence edge less the insulator's, and that for electrons is the insulator's conduction edge less the channel's. By our own rule, the glass's valence edge passes over one filled level for every 20 anions, which in oxides usually puts it 0.2 to 0.7 eV under the highest, and with nitrogen can put it further. Its conduction edge passes over up to as many empty levels that are spread over fewer than ten atoms.", "run_times": ["r²SCAN and HSE06 on the channel's crystal in our DFT code (8 atoms): 26 s on 16 vCPUs (Intel Xeon).", "melt, quench and vibrations of the glass with PET-MAD, 6 runs (113 atoms): 2,467 to 2,678 s each on 4 vCPUs (AMD EPYC).", "r²SCAN relaxation of the glass in our DFT code, 6 runs (113 atoms): 236 to 598 s each on 16 vCPUs (AMD EPYC, Intel Xeon).", "levels of the glass in our DFT code, once with HSE06 and twice with dielectric-dependent PBE0, 6 runs (113 atoms): 511 to 1,018 s each on 16 vCPUs (AMD EPYC, Intel Xeon).", "melt and quench of the insulator on the channel with PET-MAD, 10 runs (231 atoms): 974 to 4,898 s each on 16 vCPUs (AMD EPYC, Intel Xeon).", "r²SCAN relaxation of the stack in our DFT code, 10 runs (231 atoms): 194 to 571 s each on 16 vCPUs (AMD EPYC, Intel Xeon)."]}